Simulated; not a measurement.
{"material": "amorphous C₉₅Si₅ at 3.450 g/cm³", "nominal_atomic_percent": {"C": 95.0, "Si": 5.0}, "how_its_cells_were_made": "Learned potentials (NEPs) cooled 6 melts of about 100 atoms (starting temperature 6000 to 6200 K) at 13 to 210 K/ps, at the stated density. Of several coolings of each, the amorphous one of lowest energy was annealed by the learned potential PET-MAD. The amorphous ones were 6 from NEP89. VASP, in r²SCAN+rVV10 without spin, then relaxed each glass's atoms at 0 K. Springs hindered gas molecules from forming while it was hot. The density is an input. So fast a quench leaves far more dangling bonds than a real film has, and the composition may really crystallise or unmix.", "cell": "Number 6 of 6. One cell's values scatter about the glass's.", "atoms_in_the_cell": {"C": 95, "Si": 5}, "structure": {"method": "A learned potential's quench, last relaxed in r²SCAN+rVV10 by our DFT code.", "cubic_cell_side_angstrom": 8.512, "positions_angstrom": {"C": [[5.9, 4.72, 5.69], [6.64, 7.9, 4.24], [0.78, 3.39, 0.21], [8.5, 6.72, 7.04], [6.0, 2.5, 4.12], [8.0, 1.37, 1.47], [2.02, 7.28, 2.53], [3.33, 1.33, 1.73], [4.63, 0.7, 1.29], [2.25, 3.54, 3.68], [6.6, 0.89, 6.55], [3.17, 4.81, 0.27], [2.48, 3.49, 2.15], [0.45, 0.1, 3.67], [1.92, 1.23, 8.06], [6.92, 6.43, 3.63], [0.26, 5.09, 2.43], [6.45, 4.05, 6.86], [0.42, 5.86, 4.68], [5.72, 0.9, 2.37], [1.09, 3.05, 1.66], [6.97, 7.55, 1.37], [7.38, 2.01, 4.42], [1.35, 1.3, 3.25], [5.81, 5.36, 1.54], [6.83, 5.04, 4.56], [6.95, 6.78, 7.34], [2.07, 5.58, 8.17], [4.7, 7.31, 8.43], [4.53, 4.4, 3.77], [4.11, 6.33, 5.34], [2.89, 1.04, 3.22], [4.94, 5.7, 6.22], [5.92, 2.38, 2.59], [1.84, 2.77, 7.92], [8.41, 7.11, 1.12], [0.98, 1.53, 1.82], [3.24, 7.73, 7.35], [4.35, 1.51, 7.23], [0.56, 7.42, 2.64], [5.27, 1.42, 0.02], [5.76, 3.98, 4.42], [7.57, 0.48, 3.66], [5.59, 2.92, 0.36], [8.29, 4.49, 4.89], [1.48, 1.93, 5.59], [2.83, 8.1, 3.53], [3.1, 3.68, 5.99], [3.61, 1.73, 4.46], [3.23, 4.83, 1.74], [3.95, 5.78, 4.02], [3.48, 2.7, 1.4], [0.66, 7.58, 8.13], [0.43, 0.95, 6.09], [1.23, 2.49, 4.17], [5.03, 1.33, 4.65], [3.08, 7.18, 5.94], [7.92, 1.3, 8.48], [5.21, 0.95, 6.1], [7.97, 2.79, 8.21], [6.98, 3.36, 0.64], [3.06, 0.75, 7.13], [2.53, 7.77, 1.14], [7.31, 2.75, 1.93], [1.66, 3.15, 6.43], [7.1, 0.39, 2.14], [3.45, 3.32, 4.48], [8.41, 6.24, 3.32], [6.18, 6.53, 2.26], [4.1, 7.8, 1.15], [0.58, 0.6, 7.68], [8.49, 5.21, 7.3], [7.0, 4.89, 0.66], [6.56, 0.71, 8.04], [0.21, 4.07, 6.28], [5.39, 0.15, 3.7], [8.41, 5.53, 1.08], [5.25, 3.7, 7.67], [0.75, 4.93, 8.51], [7.04, 5.22, 7.67], [2.4, 8.16, 5.03], [0.34, 6.91, 5.61], [2.71, 1.06, 5.58], [0.79, 8.22, 5.13], [7.62, 1.74, 5.92], [6.31, 7.72, 8.43], [2.13, 0.79, 1.0], [4.9, 3.13, 1.69], [8.44, 3.58, 2.57], [2.12, 7.12, 8.34], [4.02, 3.05, 7.18], [8.44, 3.15, 4.02], [7.67, 3.1, 6.76], [3.14, 3.28, 8.43], [4.69, 4.48, 2.2]], "Si": [[2.15, 5.46, 3.05], [2.5, 5.42, 6.3], [4.76, 5.46, 8.15], [6.1, 7.73, 5.98], [4.43, 7.25, 2.98]]}}, "density": {"method": "It's an input.", "g_per_cm3": 3.45}, "pressure": {"method": "The static pressure at that density, in r²SCAN+rVV10 by our DFT code.", "known_error": "It was within 1.5 GPa of VASP's in 19 films. It depends on the quench, and isn't a prediction of a deposited film's stress.", "caution": "Some of these results are doubtful; see the notes after them.", "gpa": 11.0, "notes_on_the_results": {"caution": ["At this density the quenched network is strongly compressed, so the values below aren't those of a film that is free of stress."]}}, "thermal_conductivity": {"method": "Calculated by the harmonic theory of Allen and Feldman, in r²SCAN+rVV10 without spin, by our plane-wave PAW DFT code. That relaxed the cell's atoms again at its volume, to 0.003 eV/Å, and found its force constants by perturbation theory, at 500 eV and the k-point (¼, ¼, ¼). They were interpolated to 4×4×4 wavevectors. The long-ranged forces of the Born charges are left out in this cell, where the filled and empty levels at that k-point, which may be a defect's, lie within 0.5 eV, and the levels there are smeared by 0.05 eV. A mode's diffusivity sums its couplings to the others by the heat flux, and we gave that sum's delta function a Gaussian's standard deviation of 3.1 meV, which is four spacings of the lower half of the modes. The modes have Bose–Einstein statistics, and the structure is frozen at every temperature. Anharmonicity, the long free paths of sound waves, any electrons' heat and a film's interfaces are left out.", "known_error": "It failed its check, and can read far too low. For 17 films of silicon nitride, silicon and carbon at room temperature, it gave a median 0.7 of the measured value, and 0.4 to 1.0 for eight in ten. It told them apart no better than one constant does. Hydrogenated silicon came out at a third of the measured value, and a bulk diamond-like carbon at under a tenth. Three carbon films read 0.8 to 1.5 at room temperature, and 0.4 to 0.9 at 100 K.", "cautions": ["Some of these results are doubtful; see the notes after them."], "at_300_k_w_per_m_k": 2.36, "along_x_y_and_z_at_300_k_w_per_m_k": [2.2, 2.33, 2.54], "by_temperature_w_per_m_k": {"100 K": 0.422, "150 K": 0.886, "200 K": 1.4, "250 K": 1.91, "300 K": 2.36, "400 K": 3.05, "500 K": 3.52, "600 K": 3.83}, "notes_on_the_results": {"cautions": ["In this cell, halving or doubling the Gaussian changes the value at 300 K by 15%.", "In this cell, halving or doubling the Gaussian changes the value at 100 K by 46%."]}}, "run_times": ["r²SCAN+rVV10 relaxation, perturbation theory and Allen–Feldman sums in our DFT code (100 atoms): 283 s on 16 vCPUs (AMD EPYC)."]}